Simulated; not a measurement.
{"formula": "MgAu2Bi", "space_group": "P4/mmm", "property": "orbital make-up of the electronic states", "method": {"name": "r²SCAN, with Löwdin's projections of the states", "program": "our DFT code", "known_error": "In our tests on 61 crystals, our DFT code and VASP agreed within 0.05 eV on a centre and 1 point on a share nine times in ten, but another choice of orbitals often changes a share by 10 to 60% of itself, and typically moves a centre by 0.1 eV, or by 0.3 for an early metal's d and 0.7 for a metal's p."}, "notes": ["Our DFT code projects the states on free atoms' orbitals, made orthogonal by Löwdin's method, and our own script averages over energy, so counts and shares are approximate.", "A shell's centre is the mean energy of the middle 80% of its filled states, over all its element's atoms, and its marks are the means around their 10% and 90% points. Its count includes its share of the bonds, so a formally empty shell has one too.", "Energies are from the Fermi level, and states are counted down to −12 eV, or −17 for Bi 6s and Bi 6p. A shell may have gaps between its marks, so its centre is a mean and needn't be a level. Weight in a distant band can pull a mark far out, and the centre too.", "Densities of states are of both spins, and are converged to about 5%, except beside narrow peaks and in dips. Those at the Fermi level are averaged over about 0.1 eV, so beside a steep edge they take in its tail.", "These states are calculated without spin–orbit coupling, which would split Au 5d and Bi 6p."], "caution": "Some of these results are doubtful; see the notes after them.", "structure": {"cell": {"a": 3.45, "c": 7.007}, "sites": [["Mg", "1a", 0, 0, 0], ["Au", "2h", 0.5, 0.5, 0.2028], ["Bi", "1b", 0, 0, 0.5]], "relaxed_in": "r²SCAN", "starting_structure": "a calculated one from the Alexandria database"}, "values": {"filled_shells": {"Au 5d": {"electrons_per_atom": 9.8, "centre_eV": -4.77, "lower_mark_eV": -5.8, "upper_mark_eV": -3.5}, "Bi 6s": {"electrons_per_atom": 2.0, "centre_eV": -10.95, "lower_mark_eV": -12.7, "upper_mark_eV": -4.3}, "Bi 6p": {"electrons_per_atom": 3.4, "centre_eV": -3.31, "lower_mark_eV": -6.9, "upper_mark_eV": -0.6}}, "states_at_the_fermi_level_per_eV_per_atom": 0.31, "mean_states_per_eV_per_atom_in_ranges_from_the_fermi_level": {"−1.5 to 0 eV": 0.34, "−0.3 to 0 eV": 0.35, "0 to 0.3 eV": 0.29, "0 to 1.5 eV": 0.28}, "shares_at_the_fermi_level_percent": {"Bi 6p": 37, "Au 5d": 9, "Bi 6s": 2, "the rest": 52}, "states_at_the_fermi_level_per_eV_per_atom_of_its_element": {"Au 5d": 0.055, "Bi 6s": 0.025, "Bi 6p": 0.46}}, "ground_state": {"method": "r²SCAN", "program": "our DFT code", "energy_above_hull_meV_per_atom": 104, "magnetic_order": "none"}, "notes_on_the_results": {"notes": ["Within 1.5 eV of the Fermi level the density of states, per eV and atom and averaged over about 0.1 eV, is highest (0.39) at the upper end of that range. Within 1.5 eV of the Fermi level it is lowest (0.26) at +0.80 eV.", "The rest of the states lies in shells that aren't named, such as most elements' outer s, or in no orbital, as between the atoms. At the Fermi level it is so large that the named shells are a poor description. Most metals' empty p shells aren't projected on, so their neighbours' counts and shares take in part of that weight."]}, "run_times": {"this_property": ["Our DFT code, r²SCAN single point with density of states (4 atoms, 500 k-points, 3,610-point k-mesh for the density of states): 24 s on 4 vCPUs (AMD EPYC)."]}}